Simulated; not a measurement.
{"formula": "CaSe", "space_group": "Fm-3m", "property": "the optical frequencies, with the atoms that move in each", "method": {"name": "lattice dynamics at Γ, starting from the crystal as relaxed in revPBE+D3", "program": "our DFT code", "run_in": "revPBE+D3", "as_run": ["Our DFT code calculated the vibrations at Γ by perturbation theory in revPBE+D3, for the relaxed crystal."], "in_general": "The harmonic frequencies at the zone centre of the primitive cell are calculated in the ground state's own method and magnetic order, for a metal or an insulator. They leave out the longitudinal shift, anharmonicity and the rest of the zone, so they can't show that a crystal is stable. Against 15 or more crystals' measurements, r²SCAN's and HSE06's highest frequency was typically 2 or 3% off, more if soft. Our DFT code gives the force constants, or VASP the forces on displaced atoms, from which our own scripts take them. The scripts impose the crystal's symmetry and the acoustic sum rule, and find the modes."}, "notes": ["Our DFT code calculated the vibrations at Γ by perturbation theory in revPBE+D3, for the relaxed crystal."], "structure": {"cell": {"a": 5.848}, "sites": [["Ca", "4a", 0, 0, 0], ["Se", "4b", 0.5, 0.5, 0.5]], "relaxed_in": "revPBE+D3", "starting_structure": "a measured one from the Crystallography Open Database"}, "values": {"lowest_optical_vibration_at_Γ_in_cm⁻¹": 192, "highest_vibration_at_Γ_without_the_longitudinal_shift_in_cm⁻¹": 192}, "notes_on_the_results": {"notes": ["Optical vibrations at Γ in cm⁻¹: 192 (×3). Its kinetic energy is 66% Ca and 34% Se. In a polar crystal these are the transverse frequencies.", "Each element's frequency in cm⁻¹, if one of its atoms moved in every primitive cell, all in step, with the other atoms held, as a root mean square over sites and directions: Ca 157 and Se 112. The root mean square of all the frequencies at Γ, with the three acoustic ones as zero, is 136 cm⁻¹."]}, "run_times": {"this_calculation": ["Our DFT code, revPBE+D3 DFPT Γ-point phonons with their ground state (2 atoms, 7×7×7 k-mesh): 3 s on 4 vCPUs (Intel Xeon)."]}}